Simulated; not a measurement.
{"formula": "Ca5Sn2", "space_group": "Ibam", "property": "relaxed structure and formation energy", "method": {"name": "r²SCAN", "program": "dft", "known_error": "On alloys and other crystals with few anions or none in our tests, it missed measured formation enthalpies by 0.05 eV per atom and volumes by 1.5% on average. Its competing phases and elements may have used any of our builds. Put on one zero, their energies agreed within 0.13 meV per atom in nine of ten, but about one magnetic run in fifty ended in another state."}, "notes": ["A learned potential took the relaxation's first steps, and DFT finished it. No distortion of lower symmetry was looked for, except any that an order of spins or orbitals brings, so the crystal may be unstable against one.", "The values with spin–orbit coupling rest on a further run, with no atom moved and the spins started along c. All the others leave it out.", "The hull is built from a list of measured and predicted phases of these elements, in the same method. Most of those were relaxed by a learned potential and then loosely by DFT, which in a few left the potential's cell as it was.", "A label such as Ca1 counts that element's sites, in the structure's order.", "The formation energy is relative to fcc Ca and grey Sn.", "r²SCAN puts grey tin, the reference for Sn, about 0.1 eV per atom too far below white tin, the metal (against the real difference in Mehl et al., arXiv:2010.07168). So a metal's formation energy can be about 0.1 eV too high for each Sn atom, as our fit to measured intermetallics also finds, with a wide scatter. That changes its energy above the hull only where elemental Sn is a competing phase."], "caution": "Some of these results are doubtful; see the notes after them.", "values": {"formation_energy_eV_per_atom": -0.598, "energy_above_hull_meV_per_atom": 58, "cohesive_energy_eV_per_atom": 3.02, "band_gap_eV": 0.0, "states_at_fermi_level_per_eV_per_atom": 0.05, "unenhanced_sommerfeld_coefficient_mJ_per_K2_per_mol_of_atoms": 0.13, "density_g_per_cm3": 3.23, "volume_Å3_per_atom": 32.11, "magnetic_order": "antiferromagnetic", "kind_of_order_is_decided_in_this_method": true, "net_moment_μB_per_formula_unit": 0.0, "formation_energy_with_spin_orbit_eV_per_atom": -0.599, "band_gap_with_spin_orbit_eV": 0.0, "states_at_fermi_level_with_spin_orbit_per_eV_per_atom": 0.05, "dimensions_of_bonding": 3, "is_polar": false, "nearest_neighbours_Å": {"Ca–Sn": 3.23, "Ca–Ca": 3.47}, "neighbours": {"Ca1": "8 Ca (2 at 3.47, 2 at 3.51 and 4 at 3.62 Å) and 4 Sn at 3.51 Å [distorted cuboctahedron]", "Ca2": "4 Sn (2 at 3.28 and 2 at 3.40 Å) and 7 Ca at 3.47 to 4.05 Å", "Ca3": "4 Sn (1 at 3.23, 1 at 3.32 and 2 at 3.59 Å) and 7 Ca at 3.62 to 4.05 Å", "Sn": "10 Ca at 3.23 to 3.59 Å"}, "lowest_mixture_of_other_formulas": [{"formula": "Ca2Sn", "space_group": "Pnma", "share_of_atoms": 0.857, "formation_energy_eV_per_atom": -0.766, "structure_is_from": "the Materials Project"}, {"formula": "Ca", "share_of_atoms": 0.143}], "energy_above_that_mixture_meV_per_atom": 58}, "structure": {"cell": {"a": 8.371, "b": 15.458, "c": 6.948}, "sites": [["Ca", "4a", 0, 0, 0.25], ["Ca", "8g", 0, 0.2272, 0.25], ["Ca", "8j", 0.1531, 0.4167, 0], ["Sn", "8j", 0.2233, 0.6278, 0]], "relaxed_in": "r²SCAN", "before_relaxation": {"source": "a calculated one from the Alexandria database", "space_group": "Ibam", "cell": {"a": 8.106, "b": 15.864, "c": 7.059}, "sites": [["Ca", "4a", 0, 0, 0.25], ["Ca", "8g", 0, 0.2325, 0.25], ["Ca", "8j", 0.1537, 0.4168, 0], ["Sn", "8j", 0.2356, 0.6228, 0]]}}, "notes_on_the_results": {"notes": ["The states at the Fermi level are averaged over about 0.1 eV. Its bands overlap so little that this average may be what gives it most of them, so they and the Sommerfeld coefficient are only rough.", "Another structure of this formula, one from Alexandria in space group Cccm, lies 8 meV per atom below the crystal. That structure has a formation energy of −0.606 eV per atom and 32.5 Å³ per atom, and is listed with 14 atoms in its primitive cell. On its own mesh of k-points, that structure's gap is zero in r²SCAN.", "DFT often gives a metal weak moments that the real one lacks, so this one's may not be real.", "Any gap is under 0.05 eV, as the valence and conduction bands touch or nearly do.", "With spin–orbit coupling any gap is at most 0.05 eV."]}, "run_times": {"relaxation_and_ground_state": ["The learned potential PET-MAD, first guess at the structure, which DFT may not use (14 atoms): 17 s on 4 vCPUs (Intel Xeon).", "r²SCAN single point, 2 runs (14 atoms): 15 s (75 k-points, light settings) and 19 s (24 k-points, spin-polarised) on 4 vCPUs (Intel Xeon).", "r²SCAN single point, 12 runs (spin-polarised): from 9 s (14 atoms, 96 k-points, light settings) to 79 s (28 atoms, 120 k-points) on 16 vCPUs, summing to 6.1 min.", "r²SCAN relaxation (14 atoms, 96 k-points, spin-polarised, 5 steps): 32 s on 16 vCPUs (Intel Xeon).", "r²SCAN single point with band energies, 3 runs (28 atoms, 120 k-points, spin-polarised): from 2.1 min (bands at 30 k-points) to 4.0 min (bands at 170 k-points) on 16 vCPUs (Intel Xeon), summing to 9.4 min.", "r²SCAN single point with density of states (28 atoms, 30 k-points, 240-point k-mesh for the density of states, spin-polarised): 3.7 min on 16 vCPUs (Intel Xeon).", "r²SCAN+SOC single point with density of states (28 atoms, 30 k-points, 240-point k-mesh for the density of states): 45 min on 16 vCPUs (Intel Xeon).", "r²SCAN+SOC single point with band energies (28 atoms, 30 k-points, bands at 10 k-points): 5.6 min on 16 vCPUs (Intel Xeon).", "Together these used 19 vCPU-hours."]}}